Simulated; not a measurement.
{"formula": "Ti4InSb", "space_group": "C2/m", "property": "altermagnetism and spin splitting", "method": {"name": "r²SCAN", "program": "dft", "known_error": "Its classing of a given order agreed with a second analysis for all 137 antiferromagnets in our tests, so it is as sure as the calculated order and structure."}, "notes": ["The values leave out spin–orbit coupling."], "caution": "The crystal's structure or ground state is in some doubt; see the notes after the results.", "structure": {"cell": {"a": 9.786, "b": 3.629, "c": 6.589, "beta": 109.74}, "sites": [["Ti", "4i", 0.3289, 0, 0.1659], ["Ti", "4i", 0.3284, 0, 0.663], ["In", "2a", 0, 0, 0], ["Sb", "2c", 0, 0, 0.5]], "relaxed_in": "r²SCAN", "starting_structure": "a calculated one from the Alexandria database"}, "values": {"is_altermagnet": false, "largest_spin_moment_within_a_sphere_μB": 0.61}, "ground_state": {"method": "r²SCAN", "program": "dft", "energy_above_hull_meV_per_atom": 61, "magnetic_order": "antiferromagnetic"}, "notes_on_the_results": {"notes": ["In the calculated order, spins are opposed in half of the Ti2–Ti2 pairs at 2.83 Å and in half of the Ti1–Ti2 pairs at 2.85 Å. An element's sites are numbered as they come in the structure. The real crystal's pattern can be another.", "It isn't an altermagnet, since a translation takes one spin's atoms to the other's, which makes the two spins' bands the same at every k-point. None of the orders that were searched is one.", "The remaining notes are on the crystal's structure and ground state.", "DFT often gives a metal weak moments that the real one lacks, so this one's may not be real.", "In its magnetic order, a distortion strains the crystal by up to 0.7%, which is averaged out in the structure that is given."]}}